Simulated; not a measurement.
{"formula": "Bi6GeSe10", "space_group": "R-3m", "property": "infrared spectrum", "method": {"name": "r²SCAN+rVV10, from the harmonic vibrations at Γ and the Born charges, with the response to a field in r²SCAN", "program": "dft", "known_error": "In our tests of r²SCAN on 200 measured infrared and Raman lines of 41 crystals, half of the frequencies were within 1.6% and nine in ten within 7%, soft ones worst, but no intensity was compared with a measurement."}, "notes": ["By symmetry, the optical modes are 8A1g + 8Eg, seen in Raman spectra alone; and 8A2u + 8Eu, seen in infrared spectra alone.", "Only a few kinds of bond are examined in naming a mode's motion, so it may also stretch others.", "The lines are at their harmonic, transverse frequencies, and a negative one is imaginary. Stability away from Γ wasn't calculated. Intensities are areas, averaged over directions and for a mole of the formula as it's written. A relative one has the largest as 100, and is null where symmetry forbids the line. Brackets give the direction of the field that is absorbed. Only the main shares of the kinetic energy are given.", "The remaining notes are on the crystal's structure and ground state.", "The ground state's band edges weren't searched for again with spin–orbit coupling, so its gap with that may be too wide. The ground state's two gaps alone don't show whether spin–orbit coupling has inverted the bands.", "Without spin–orbit coupling, the gap in r²SCAN+rVV10 of a compound of Pb, Bi or Po can be far wider than the real one, as it is in PbTe and Bi₂Te₃.", "With spin–orbit coupling a gap in r²SCAN+rVV10 is usually too narrow, unless the bands are inverted, so it needn't be nearer the real one than the gap without."], "caution": "Some of these results are doubtful; see the notes after them.", "structure": {"cell": {"a": 4.123, "c": 97.744}, "sites": [["Ge", "3a", 0, 0, 0], ["Bi", "6c", 0, 0, 0.2367], ["Bi", "6c", 0, 0, 0.2974], ["Bi", "6c", 0, 0, 0.4697], ["Se", "6c", 0, 0, 0.0519], ["Se", "6c", 0, 0, 0.1165], ["Se", "6c", 0, 0, 0.181], ["Se", "6c", 0, 0, 0.3492], ["Se", "6c", 0, 0, 0.4139]], "relaxed_in": "r²SCAN+rVV10", "starting_structure": "a guess, made by putting other elements into a known structure and scaling its cell"}, "values": {"infrared_active_lines": 16, "strongest_line_cm-1": null, "as_calculated_for_the_unstable_structure": {"strongest_line_cm-1": null, "its_intensity_km_per_mol": null, "total_intensity_km_per_mol": 9633, "highest_polar_longitudinal_frequency_cm-1": 185, "lines": [{"frequency_cm-1": -24, "symmetry": "Eu (⊥ c)", "relative_intensity": 100, "raman_active": false, "kinetic_energy": "Ge 60%, Se 22%, Bi 18%"}, {"frequency_cm-1": 14, "symmetry": "Eg", "relative_intensity": null, "raman_active": true, "kinetic_energy": "Bi 70%, Se 30%"}, {"frequency_cm-1": 17, "symmetry": "Eu (⊥ c)", "relative_intensity": 15, "raman_active": false, "kinetic_energy": "Se 52%, Bi 48%"}, {"frequency_cm-1": 20, "symmetry": "A2u (∥ c)", "relative_intensity": 0, "raman_active": false, "kinetic_energy": "Bi 56%, Se 38%"}, {"frequency_cm-1": 22, "symmetry": "A1g", "relative_intensity": null, "raman_active": true, "kinetic_energy": "Bi 65%, Se 35%"}, {"frequency_cm-1": 30, "symmetry": "Eg", "relative_intensity": null, "raman_active": true, "kinetic_energy": "Bi 81%, Se 19%"}, {"frequency_cm-1": 39, "symmetry": "Eu (⊥ c)", "relative_intensity": 0, "raman_active": false, "kinetic_energy": "Bi 82%, Se 18%"}, {"frequency_cm-1": 40, "symmetry": "Eg", "relative_intensity": null, "raman_active": true, "kinetic_energy": "Bi 83%, Se 17%"}, {"frequency_cm-1": 51, "symmetry": "A1g", "relative_intensity": null, "raman_active": true, "kinetic_energy": "Bi 67%, Se 33%"}, {"frequency_cm-1": 63, "symmetry": "Eu (⊥ c)", "relative_intensity": 14, "raman_active": false, "kinetic_energy": "Se 35%, Ge 33%, Bi 31%"}, {"frequency_cm-1": 69, "symmetry": "A2u (∥ c)", "relative_intensity": 0, "raman_active": false, "kinetic_energy": "Bi 67%, Se 33%"}, {"frequency_cm-1": 72, "symmetry": "A1g", "relative_intensity": null, "raman_active": true, "kinetic_energy": "Bi 68%, Se 32%"}, {"frequency_cm-1": 83, "symmetry": "Eu (⊥ c)", "relative_intensity": 89, "raman_active": false, "kinetic_energy": "Se 70%, Bi 30%", "motion": "stretches Bi–Se"}, {"frequency_cm-1": 87, "symmetry": "Eg", "relative_intensity": null, "raman_active": true, "kinetic_energy": "Se 73%, Bi 27%", "motion": "stretches Bi–Se"}, {"frequency_cm-1": 110, "symmetry": "A2u (∥ c)", "relative_intensity": 1, "raman_active": false, "kinetic_energy": "Se 55%, Ge 28%, Bi 17%"}, {"frequency_cm-1": 113, "symmetry": "Eg", "relative_intensity": null, "raman_active": true, "kinetic_energy": "Se 86%", "motion": "stretches Bi–Se"}, {"frequency_cm-1": 133, "symmetry": "Eu (⊥ c)", "relative_intensity": 0, "raman_active": false, "kinetic_energy": "Se 83%, Bi 17%", "motion": "stretches Bi–Se"}, {"frequency_cm-1": 135, "symmetry": "Eg", "relative_intensity": null, "raman_active": true, "kinetic_energy": "Se 89%", "motion": "stretches Bi–Se"}, {"frequency_cm-1": 136, "symmetry": "Eu (⊥ c)", "relative_intensity": 9, "raman_active": false, "kinetic_energy": "Se 93%", "motion": "stretches Bi–Se"}, {"frequency_cm-1": 138, "symmetry": "Eg", "relative_intensity": null, "raman_active": true, "kinetic_energy": "Se 91%", "motion": "stretches Bi–Se"}, {"frequency_cm-1": 139, "symmetry": "Eu (⊥ c)", "relative_intensity": 0, "raman_active": false, "kinetic_energy": "Se 91%", "motion": "stretches Bi–Se"}, {"frequency_cm-1": 139, "symmetry": "Eg", "relative_intensity": null, "raman_active": true, "kinetic_energy": "Se 96%"}, {"frequency_cm-1": 151, "symmetry": "A2u (∥ c)", "relative_intensity": 15, "raman_active": false, "kinetic_energy": "Se 81%", "motion": "stretches Bi–Se"}, {"frequency_cm-1": 156, "symmetry": "A1g", "relative_intensity": null, "raman_active": true, "kinetic_energy": "Se 100%"}, {"frequency_cm-1": 161, "symmetry": "A1g", "relative_intensity": null, "raman_active": true, "kinetic_energy": "Se 100%", "motion": "stretches Bi–Se"}, {"frequency_cm-1": 167, "symmetry": "A2u (∥ c)", "relative_intensity": 6, "raman_active": false, "kinetic_energy": "Se 71%, Ge 16%"}, {"frequency_cm-1": 181, "symmetry": "A2u (∥ c)", "relative_intensity": 0, "raman_active": false, "kinetic_energy": "Se 60%, Bi 27%", "motion": "stretches Bi–Se"}, {"frequency_cm-1": 183, "symmetry": "A2u (∥ c)", "relative_intensity": 0, "raman_active": false, "kinetic_energy": "Se 57%, Ge 22%, Bi 20%"}, {"frequency_cm-1": 183, "symmetry": "A1g", "relative_intensity": null, "raman_active": true, "kinetic_energy": "Se 65%, Bi 35%", "motion": "stretches Bi–Se"}, {"frequency_cm-1": 184, "symmetry": "A1g", "relative_intensity": null, "raman_active": true, "kinetic_energy": "Se 67%, Bi 33%", "motion": "stretches Bi–Se"}, {"frequency_cm-1": 185, "symmetry": "A2u (∥ c)", "relative_intensity": 0, "raman_active": false, "kinetic_energy": "Se 67%, Bi 33%", "motion": "stretches Bi–Se"}, {"frequency_cm-1": 185, "symmetry": "A1g", "relative_intensity": null, "raman_active": true, "kinetic_energy": "Se 68%, Bi 32%", "motion": "stretches Bi–Se"}]}}, "ground_state": {"method": "r²SCAN+rVV10", "program": "dft", "energy_above_hull_meV_per_atom": 12, "magnetic_order": "none"}, "notes_on_the_results": {"notes": ["The mode at 24i cm⁻¹ would give the strongest line if its frequency were real. The second strongest line, at 83 cm⁻¹, is 89% as strong as the strongest, so a small error could make them change places. No line or strength counts as a value, since the structure is unstable.", "The Born charges, as means over directions and each element's atoms, are 5.08 for Ge, 5.28 for Bi and −3.68 for Se. A line's dipole needn't follow from the mean Born charges, since their principal values run from 2.46 to 6.38 for Ge, from 2.69 to 6.82 for Bi and from −5.58 to −0.95 for Se.", "An imaginary frequency means that in r²SCAN+rVV10 the crystal would distort along that vibration. Moving the atoms along the vibration at 24i cm⁻¹ would lower the space group to Cm or C2, or further, depending on how its components are combined.", "Spin–orbit coupling more than halves the gap in r²SCAN+rVV10, so these values, which leave it out, may be far off."]}, "run_times": {"this_property": ["r²SCAN+rVV10 finite-difference Γ-point phonons with their ground state, 2 runs (17 atoms): 3.8 min (100 k-points) and 12 min (400 k-points) on 16 vCPUs (AMD EPYC).", "r²SCAN DFPT permittivity and Born charges with their ground state (17 atoms, 100 k-points, further k-points of its own for the field's response): 3.1 min on 16 vCPUs (AMD EPYC).", "Together these used 5.1 vCPU-hours."]}}